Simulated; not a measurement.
{"formula": "CaAl4S7", "space_group": "Pmn2_1", "property": "large polarons", "method": {"name": "r²SCAN, by Fröhlich's model and Feynman's solution of it, from the band masses, the Born charges and the vibrations at Γ", "program": "dft", "known_error": "In our tests on six simple semiconductors and halides, the electrons' coupling lay within 20% of the value that follows from measurements in five (listed by Devreese, arXiv:cond-mat/0004497) and was half of it in CuCl (whose measured phonon we took from memory), and holes, edges of d or f bands and compounds of Pb, Bi or Po weren't tested."}, "notes": ["Masses are in electron masses, at the polar phonons' energy from each band edge, and α is the Fröhlich coupling. The model leaves out short-range forces, which can trap a carrier whatever its α.", "Here k is in the reciprocal vectors of the cell that is given.", "The remaining notes are on the crystal's structure and ground state.", "The gap in r²SCAN is typically 20 to 30% too narrow, by our tests."], "structure": {"cell": {"a": 15.119, "b": 6.263, "c": 6.065}, "sites": [["Ca", "2a", 0, 0.0793, 0], ["Al", "4b", 0.1203, 0.6522, 0.2228], ["Al", "4b", 0.2493, 0.8352, 0.7341], ["S", "2a", 0, 0.812, 0.3603], ["S", "4b", 0.1184, 0.7286, 0.8612], ["S", "4b", 0.1191, 0.3064, 0.3114], ["S", "4b", 0.2448, 0.8176, 0.3543]], "relaxed_in": "r²SCAN", "starting_structure": "a guess, made by putting other elements into another crystal's structure, and relaxing or resizing it with learned potentials"}, "values": {"electron_frohlich_coupling": 1.82, "electron_polaron_binding_meV": 79, "electron_polaron_mass_m_e": 1.1, "hole_frohlich_coupling": null, "hole_polaron_binding_meV": null, "hole_polaron_mass_m_e": null, "mean_longitudinal_polar_phonon_meV": 42}, "ground_state": {"method": "r²SCAN", "program": "dft", "energy_above_hull_meV_per_atom": 53, "magnetic_order": "none"}, "notes_on_the_results": {"notes": ["ε∞ is 4.13 and ε₀ is 7.45, and 1/ε∞ − 1/ε₀, as a mean over directions, is 0.108. The longitudinal polar modes that screen most lie between 20 and 66 meV. One mean stands for them only roughly.", "Electrons, at Γ: the conductivity mass is 0.73, and α uses ⟨√m⟩² = 0.83. Summed over the polar modes, α is 1.82, and with a mean phonon of 42 meV the length √(ħ/2mω) is 10.4 Å. The polaron is bound by 78.7 meV, and its mass is 1.1. With the band's anisotropy, the coupling is taken to add to the polaron's mass as α = 2.17 would in a round band. By direction and band, the masses run from about 0.39 to 1.9 or more, so one mass stands for them only roughly.", "Holes, at a point near k = (0, 0.3, 0): their bands are flat in some direction, so they have no mass, and the model doesn't apply."]}, "run_times": {"this_property": ["r²SCAN DFPT Γ-point phonons, permittivity and Born charges with their ground state (24 atoms, 18 k-points, further k-points of its own for the field's response): 76 s on 16 vCPUs (AMD EPYC).", "r²SCAN single point with band energies, 5 runs (24 atoms, 18 k-points): from 8 s (bands at 25 k-points) to 71 s (bands at 98 k-points) on 16 vCPUs, summing to 2.7 min.", "Together these used 64 vCPU-minutes."]}}